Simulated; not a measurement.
{"formula": "Ag2S3", "space_group": "Fdd2", "property": "core-level binding energy in X-ray photoemission", "of": {"line": "S 2p3/2"}, "method": {"name": "HSE06 without the valence electrons' spin–orbit coupling, with a core electron taken out of one atom in a supercell of 30 atoms, and the valence electrons relaxed (ΔSCF)", "program": "dft", "known_error": "In our tests without moments, this calculation in HSE06 missed 25 measured lines of B to Ti by 0.45 eV on average, mostly on the low side."}, "notes": ["The hole leaves the supercell charged. The DFT code adds 0.34 eV for its periodic images, with the electrons' permittivity of 5.8 to 8.9 that it gives in r²SCAN.", "Counted from the valence band's top, an energy tells as much of that top as of the atom's charge, and a spectrum that is counted from the Fermi level would lie higher.", "The sites of S are numbered as the structure lists them, and a value without a site is the mean over its atoms.", "The energies are the calculation's own, with no measured line to set their scale. In the supercell, the DFT code's search for a lower state of the electrons was off. Satellites, vibrations and surfaces are left out.", "The remaining notes are on the crystal's structure and ground state.", "r²SCAN+rVV10 puts Cu's and Ag's filled d levels too high, so such a compound's gap is typically 0.6 to 1.1 eV too narrow, and can close."], "values": {"binding_energy_from_the_valence_band_top_eV": 162.41, "binding_energy_from_the_valence_band_top_by_site_eV": {"S1": 162.96, "S2": 162.14}, "counted_from": "the valence band's top"}, "structure": {"cell": {"a": 12.162, "b": 16.744, "c": 4.385}, "sites": [["Ag", "16b", 0.049, 0.2071, 0], ["S", "8a", 0, 0, 0.3305], ["S", "16b", 0.1077, 0.0624, 0.0461]], "relaxed_in": "r²SCAN+rVV10", "starting_structure": "a calculated one from the Alexandria database"}, "ground_state": {"method": "r²SCAN+rVV10", "program": "dft", "energy_above_hull_meV_per_atom": 113, "magnetic_order": "none"}, "notes_on_the_results": {"notes": ["The same calculation in plain r²SCAN gives a mean of 164.78 eV. Part of that difference is the core's own, and alike in all of the element's crystals."]}, "run_times": {"this_property": ["HSE06 single point (10 atoms, 48 k-points): 25 s on 16 vCPUs (AMD EPYC).", "r²SCAN DFPT permittivity and Born charges with their ground state (10 atoms, 192 k-points, further k-points of its own for the field's response): 35 s on 16 vCPUs (AMD EPYC).", "pydefect, image-charge correction: 2 s on 4 vCPUs (Intel Xeon).", "HSE06 ΔSCF core-level binding energy from a ground state and a spin-polarised core-hole run, 2 runs (30 atoms, 16 k-points): 6.2 to 18 min each on 32 vCPUs (AMD EPYC).", "r²SCAN+rVV10 single point (10 atoms, 48 k-points): 6 s on 4 vCPUs (AMD EPYC).", "r²SCAN single point (10 atoms, 48 k-points): 6 s on 4 vCPUs (AMD EPYC).", "r²SCAN ΔSCF core-level binding energy from a ground state and a spin-polarised core-hole run, 2 runs (30 atoms, 16 k-points): 53 to 62 s each on 16 vCPUs (AMD EPYC).", "Together these used 14 vCPU-hours."]}}